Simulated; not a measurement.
{"formula": "MoPt3Zn2", "space_group": "P4/mmm", "property": "optical response and colour of a metal", "method": {"name": "r²SCAN", "program": "dft", "known_error": "In our tests on 21 metals, its reflectance near 633 nm missed the measured one by 4 percentage points in the median, but by 19 to 28 in copper, TiN and AuAl₂, and in an earlier test by 38 in VN."}, "notes": ["The spectrum is that of independent particles, without local fields or spin–orbit coupling. The free electrons' damping isn't calculated, but taken as 0.1 eV. The transitions between bands are smeared by 0.1 eV, and their lifetimes, which would smooth peaks and dips, are left out.", "A reflectance is a flat surface's at normal incidence, and the colour is that of its mirror reflection in daylight. They and ε are means over polarisations. The film is free-standing and has that mean ε, and the sunlight is AM1.5G. The sphere is far smaller than the wavelength, and a value for a range is a mean over photon energy.", "The lowest plasmon is taken as the first energy at which ε₁ rises through zero with an ε₂ under 2, or under 5 if that zero is sharp. The strongest peak of energy loss can lie far higher. Over 8 eV ε₁ often grazes zero, so the plasmon can be many eV wide, and another zero could have counted. Its energy hasn't been tested against measurement."], "values": {"unscreened_plasma_energy_of_free_electrons_eV": 6.04, "least_unscreened_plasma_energy_over_polarisations_eV": 5.81, "polarisation_of_plasmon_and_onset": "none, as they are those of the mean ε", "lowest_plasmon_eV": 19.62, "interband_onset_eV": null, "reflectance_percent": {"450 nm": 58, "550 nm": 64, "633 nm": 61, "650 nm": 61}, "permittivity_at_633_nm": {"ε1": -2.8, "ε2": 27}, "interband_ε2": {"0.5 eV": 45, "0.75 eV": 34, "1 eV": 39, "1.25 eV": 39, "1.5 eV": 29, "2 eV": 27, "3 eV": 14, "5 eV": 10}, "plasmonic_quality_−ε1/ε2_at_633_nm": 0.1, "colour_CIELAB": {"L*": 83, "a*": -3, "b*": 4, "C*": 5}, "sunlight_absorbed_by_an_opaque_piece_percent": 35, "daylight_through_a_10_nm_film_percent": 17, "width_of_hyperbolic_range_eV": 0.0, "absorption_of_a_small_sphere_in_water_um2_per_um3": {"400 to 700 nm": 14, "700 to 1350 nm": 4.2}, "mean_interband_ε2_from_800_to_2500_nm": 36}, "structure": {"cell": {"a": 2.784, "c": 11.233}, "sites": [["Mo", "1a", 0, 0, 0], ["Pt", "1d", 0.5, 0.5, 0.5], ["Pt", "2h", 0.5, 0.5, 0.1724], ["Zn", "2g", 0, 0, 0.3396]], "relaxed_in": "r²SCAN", "starting_structure": "a calculated one from the Alexandria database"}, "ground_state": {"method": "r²SCAN", "program": "dft", "energy_above_hull_meV_per_atom": 22, "magnetic_order": "none"}, "notes_on_the_results": {"notes": ["The free electrons' plasma energy is 6.04 eV (6.2 across c and 5.8 along c). The mean ε₁ first rises through zero at 12.25 eV, but with an ε₂ of 2.3 that is too damped to count as a plasmon. With such a loss a zero counts only if its width is under a fifth of its energy, and this one's width is 8.47 eV. The lowest zero that is sharp, or has little loss, is the plasmon at 19.62 eV.", "The mean ε₂ of the transitions between bands is already over 1 at 0.3 eV, the lowest energy that is looked at, so no onset is given. A clear window, in which it stays under 1 just above the plasmon, is looked for only where the plasmon lies under 5 eV.", "At 633 nm, by axis, ε is 0.99 + 30i across c and −11 + 22i along c. Depending on the polarisation, it reflects 59% across c and 66% along c, a contrast of 6 points by the unrounded values.", "The absorption of a small sphere of it in water has no strong, clear peak between 0.5 and 5 eV, but rises to 52 μm² per μm³ by 5 eV. The sphere's plasmon needs ε₁ near −3.5 and a small ε₂.", "From 1.42 eV to 2.00 eV, ε₁ is negative for one polarisation and positive for another, and that is the widest of several such stretches. But to count as hyperbolic it has to be larger in size than ε₂ in both, and no such range is 0.05 eV wide. Within that stretch it comes nearest at 1.80 eV, where ε is 3.3 + 28i across c and −15 + 24i along c."]}, "run_times": {"this_property": ["r²SCAN single point with independent-particle optics (6 atoms, 676 k-points, 338-point k-mesh for the optics, 96 bands, k·p interpolation between the k-points): 81 s on 4 vCPUs (AMD EPYC)."]}}